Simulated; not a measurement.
{"formula": "La", "space_group": "P6_3/mmc", "property": "the elastic constants, and the bulk, shear and Young's moduli", "method": {"name": "small strains, starting from the crystal as relaxed in optB88-vdW", "program": "VASP 6.6.1", "run_in": "optB88-vdW", "as_run": ["VASP strained the relaxed crystal, in optB88-vdW."], "in_general": "The cell is strained slightly along each independent direction, its atoms are relaxed, and the elastic constants are read from the stresses, in the ground state's own method and magnetic order. The moduli are Hill's means for a dense polycrystal at 0 K. They say how a perfect crystal gives at first, and nothing of when it yields or breaks. Our DFT code, VASP or ABINIT gives the forces and stresses, and our own scripts fit the constants to them. Outside our DFT code they also relax the atoms, and they correct VASP's stress for its cutoff."}, "notes": ["VASP strained the relaxed crystal, in optB88-vdW."], "values": {"bulk_modulus_in_GPa": 28, "shear_modulus_in_GPa": 17, "Young's_modulus_in_GPa": 42}, "structure": {"cell": {"a": 3.727, "c": 11.924}, "sites": [["La", "2a", 0, 0, 0], ["La", "2c", "1/3", "2/3", 0.25]], "relaxed_in": "optB88-vdW", "starting_structure": "a measured one from the Crystallography Open Database"}, "notes_on_the_results": {"notes": ["Elastic constants in GPa (atoms relaxed under strains of about 2%, x along a and y in the plane of a and b): C₁₁ = 51.8, C₁₂ = 20.0, C₁₃ = 12.0, C₃₃ = 57.0, C₄₄ = 14.7.", "A polycrystal, by Hill's mean: bulk modulus 27.6 GPa, shear modulus 16.6 GPa, Young's modulus 41.5 GPa, Poisson's ratio 0.25."]}, "run_times": {"this_calculation": ["The learned potential PET-OMat, finite-difference Hessian to precondition DFT's relaxation, 4 runs (4 atoms): 1 to 10 s each on 4 vCPUs (AMD EPYC), summing to 22 s.", "VASP, optB88-vdW relaxation in a fixed cell for the elastic constants, 4 runs (4 atoms, 2,800 k-points): from 85 s (1 step) to 17 min (3 steps) on 16 vCPUs, summing to 37 min.", "Together these used 9.9 vCPU-hours."]}}